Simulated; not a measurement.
{"formula": "Ca2CoPtN", "space_group": "P4/mmm", "property": "magnetic ground state among collinear orders", "method": {"name": "r²SCAN", "program": "dft", "known_error": "On metals of V to Ni other than oxides and halides in our tests, it told rightly whether a magnet has a net moment or is an antiferromagnet in 82 of 96, made strong magnets' net moments 14% too large on average, and gave moments to 13 of 22 that have no magnetic order. Its competing phases and elements may have used any of our builds. Put on one zero, their energies agreed within 0.13 meV per atom in nine of ten, but about one magnetic run in fifty ended in another state."}, "notes": ["The moments are spins alone, and a site's is that within a sphere whose radius is about 0.4 of its atom's shortest bond.", "The values with spin–orbit coupling rest on a further run, with no atom moved and the spins started along c. All the others leave it out.", "Plain r²SCAN's moments in the antiferromagnetic metals that we tested were about right where the measured ones are large, but 1 to 2 μB too high where those are about 2 μB or less. Plain r²SCAN also gives moments, small or large, to many metals that have no magnetic order."], "caution": "Some of these results are doubtful; see the notes after them.", "structure": {"cell": {"a": 4.97, "c": 3.53}, "sites": [["Ca", "2e", 0, 0.5, 0.5], ["Co", "1a", 0, 0, 0], ["Pt", "1c", 0.5, 0.5, 0], ["N", "1b", 0, 0, 0.5]], "relaxed_in": "r²SCAN", "starting_structure": "a calculated one from the Alexandria database"}, "values": {"magnetic_order": "antiferromagnetic", "kind_of_order_is_decided_in_this_method": true, "net_moment_μB_per_formula_unit": 0.0, "site_moments_μB": {"Co": [1.4, -1.4]}, "with_spin_orbit": {"sizes_of_spin_moments_μB": {"Co": 1.4}}, "without_it_on_the_same_k_points": {"sizes_of_spin_moments_μB": {"Co": 1.4}}, "list_of_orders": [{"order": "the ground state's order (spins opposed in all of the Co–Co pairs at 3.53 Å and half at 4.97 Å)", "energy_meV_per_magnetic_atom": -319}, {"order": "spins opposed in all of the Co–Co pairs at 3.53 Å and none at 4.97 Å", "energy_meV_per_magnetic_atom": -293}, {"order": "spins opposed in all of the Co–Co pairs at 3.53 Å and all at 4.97 Å", "energy_meV_per_magnetic_atom": -290}, {"order": "spins opposed in none of the Co–Co pairs at 3.53 Å and all at 4.97 Å", "energy_meV_per_magnetic_atom": -1.0}, {"order": "parallel spins", "energy_meV_per_magnetic_atom": 0}]}, "ground_state": {"method": "r²SCAN", "program": "dft", "energy_above_hull_meV_per_atom": 43}, "notes_on_the_results": {"notes": ["By their coarse meshes of k-points, the list's energies can be several meV off.", "Spins are opposed in all of the Co–Co pairs at 3.53 Å and in half at 4.97 Å. The spins form alternating (101) layers, 2.9 Å apart. The pairs that N bridges at over 140° are Co–N–Co at 3.53 Å (180°), all opposed.", "This is the lowest state found from 16 collinear starts. The list's distances and energies, per Co, are from rougher runs with fewer k-points, on one structure close to the final one. With the two compared states relaxed and with the full k-points, this state lies 286 meV per Co below parallel spins. The list leaves out further states, from +75 up.", "Parallel spins gain 27 meV per Co over the state without moments, to which they first led, when they are relaxed from the opposed order's symmetrised structure and larger moments. The comparison of the orders is with that state.", "The ground state's bands, in r²SCAN, touch or overlap only slightly, and that functional can close a real gap."]}}